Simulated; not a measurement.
{"formula": "Y3Ir2Ge4", "space_group": "C2/m", "property": "plasma frequency and Fermi velocity", "method": {"name": "r²SCAN", "program": "The DFT code and BoltzTraP2 26.3.1", "known_error": "In our tests on 28 metals, its plasma frequencies missed the measured ones by 13% in the median and were mostly too high, most of all in the magnets Fe and FeSn, at 1.7 and 2.6 times the measured."}, "notes": ["BoltzTraP2 interpolated the bands from 2341 irreducible k-points. The sums over the Fermi surface are at 300 K, without spin–orbit coupling. The plasma frequency is Drude's, unscreened. All electrons are taken to have one mean free path λ, which isn't calculated. Correlations that make electrons heavier are left out."], "values": {"plasma_frequency_eV": 2.72, "rms_fermi_velocity_1e5_m_per_s": 4.78, "resistivity_times_mean_free_path_1e-16_ohm_m2": 32.7, "lowest_plasma_frequency_eV": 2.04, "highest_plasma_frequency_eV": 3.18, "resistivity_times_mean_free_path_along_best_axis_1e-16_ohm_m2": 24.2, "resistivity_times_mean_free_path_along_worst_axis_1e-16_ohm_m2": 58.4}, "structure": {"cell": {"a": 10.545, "b": 4.42, "c": 8.143, "beta": 108.72}, "sites": [["Y", "2a", 0, 0, 0], ["Y", "4i", 0.3204, 0, 0.3545], ["Ir", "4i", 0.4295, 0, 0.7471], ["Ge", "4i", 0.0468, 0, 0.3803], ["Ge", "4i", 0.3116, 0, 0.9726]], "relaxed_in": "r²SCAN", "starting_structure": "a calculated one from the Alexandria database"}, "ground_state": {"method": "r²SCAN", "program": "dft", "energy_above_hull_meV_per_atom": 78, "magnetic_order": "none"}, "notes_on_the_results": {"notes": ["The plasma frequency is 3.18 eV at 3° from a, 2.80 along b and 2.04 at 3° from the normal to the ab plane, with a root mean square of 2.72. On their own k-mesh, these sums have 0.25 states per eV and atom at the Fermi level.", "The resistivity times λ is 24.2 × 10⁻¹⁶ Ω m² at 2° from a, 30.0 along b and 58.4 at 2° from the normal to the ab plane, with a harmonic mean of 32.7."]}, "run_times": {"this_property": ["r²SCAN single point with band energies, 8 runs (9 atoms, 288 k-points): from 12 s (bands at 134 k-points) to 47 s (bands at 1,170 k-points) on 16 vCPUs (Intel Xeon), summing to 3.9 min.", "BoltzTraP2, band interpolation and Boltzmann transport, 4 runs (9 atoms, 4 bands): from 2 s (134 irreducible k-points) to 17 s (2,341 irreducible k-points) on 4 vCPUs (AMD EPYC), summing to 24 s.", "Together these used 63 vCPU-minutes."]}}